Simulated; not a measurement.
{"formula": "Ga2O3", "space_group": "C2/m", "property": "a U for most anions' p and metals' d shells, and the gap", "method": {"name": "ACBN0, starting from the crystal as relaxed in r²SCAN", "program": "Octopus 16.4; Quantum ESPRESSO 7.5", "run_in": "PBEsol+U by ACBN0", "as_run": ["Octopus calculated a U, less its J, for each shell below, from its own orbitals and occupations by ACBN0, self-consistently in PBEsol, without spin or spin–orbit coupling and with no atom moved."], "by_quantity": ["band gap: PBEsol with ACBN0's U's"], "in_general": "ACBN0 gives most anions' p shells and most metals' filled or filling d shells a U, from their Hartree–Fock energy, self-consistently in PBEsol without spin–orbit coupling. Its orbitals aren't orthogonalised, which can change gaps by 1 eV. A magnet starts from its ground state's order, and its orbitals' states aren't searched. On 67 crystals, four magnetic, our tests missed measured gaps by 0.5 eV on average, and by up to 2.4. Octopus calculates the U's and the bands, and Quantum ESPRESSO checks the gap with the same U's. Our own scripts read the gaps from them."}, "notes": ["Octopus calculated a U, less its J, for each shell below, from its own orbitals and occupations by ACBN0, self-consistently in PBEsol, without spin or spin–orbit coupling and with no atom moved.", "The band edges were sought on the k-mesh, and at the ground state's own edges and nearest valleys."], "structure": {"cell": {"a": 12.257, "b": 3.039, "c": 5.808, "beta": 103.8}, "sites": [["Ga", "4i", 0.0905, 0, 0.2948], ["Ga", "4i", 0.3413, 0, 0.1855], ["O", "4i", 0.1642, 0, 0.6091], ["O", "4i", 0.1733, 0, 0.0635], ["O", "4i", 0.4963, 0, 0.7562]], "relaxed_in": "r²SCAN", "starting_structure": "a measured one from the Crystallography Open Database"}, "values": {"band_gap_by_ACBN0_in_eV": 5.4, "mean_U_of_the_most_electronegative_anion's_p_shell_by_ACBN0_in_eV": 9.0}, "notes_on_the_results": {"notes": ["Hubbard U: Ga1 3d 18.40, Ga2 3d 18.76, O1 2p 8.85, O2 2p 8.97 and O3 2p 9.03 eV. No other shell gets one. A state counts towards a U by its share on that shell, so the U is smaller, often by half, where the shell's band mixes with another.", "Band gap: those U's give 5.40 eV (Quantum ESPRESSO, which checks it, gives 5.43 eV). It is direct. In plain PBEsol, on the same structure, the gap is 2.31 eV."]}, "run_times": {"this_calculation": ["Octopus, PBEsol ACBN0 self-consistent DFT+U ground state with a second run without U (10 atoms, 48 k-points, 40×18×38 real-space grid): 6.5 min on 16 vCPUs (AMD EPYC)."]}}